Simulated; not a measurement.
{"formula": "Ti5Ta", "space_group": "Cm", "property": "orbital make-up of the electronic states", "method": {"name": "r²SCAN, with Löwdin's projections of the states", "program": "our DFT code", "known_error": "In our tests on 61 crystals, our DFT code and VASP agreed within 0.05 eV on a centre and 1 point on a share nine times in ten, but another choice of orbitals often changes a share by 10 to 60% of itself, and typically moves a centre by 0.1 eV, or by 0.3 for an early metal's d and 0.7 for a metal's p."}, "notes": ["Our DFT code projects the states on free atoms' orbitals, made orthogonal by Löwdin's method, and our own script averages over energy, so counts and shares are approximate.", "A shell's centre is the mean energy of the middle 80% of its filled states, over all its element's atoms, and its marks are the means around their 10% and 90% points. Its count includes its share of the bonds, so a formally empty shell has one too.", "Energies are from the Fermi level, and states are counted down to −17 eV. A shell may have gaps between its marks, so its centre is a mean and needn't be a level. Weight in a distant band can pull a mark far out, and the centre too.", "Densities of states are of both spins, and are converged to about 5%, except beside narrow peaks and in dips. Those at the Fermi level are averaged over about 0.1 eV, so beside a steep edge they take in its tail.", "The rest of the states lies in shells that aren't named, such as most elements' outer s, or in no orbital, as between the atoms. Most metals' empty p shells aren't projected on, so their neighbours' counts and shares take in part of that weight.", "These states are calculated without spin–orbit coupling, which would split Ta 5d."], "caution": "The crystal's structure or ground state is in some doubt; see the notes after the results.", "structure": {"cell": {"a": 10.861, "b": 2.789, "c": 8.044, "beta": 120.72}, "sites": [["Ti", "2a", 0, 0, 0], ["Ti", "2a", 0.0024, 0, 0.3388], ["Ti", "2a", 0.2518, 0, 0.9959], ["Ti", "2a", 0.4905, 0, 0.6623], ["Ti", "2a", 0.7455, 0, 0.665], ["Ta", "2a", 0.7454, 0, 0.3259]], "relaxed_in": "r²SCAN", "starting_structure": "a calculated one from the Alexandria database"}, "values": {"filled_shells": {"Ti 3d": {"electrons_per_atom": 2.9, "centre_eV": -1.3, "lower_mark_eV": -2.7, "upper_mark_eV": -0.3}, "Ta 5d": {"electrons_per_atom": 4.2, "centre_eV": -1.85, "lower_mark_eV": -3.1, "upper_mark_eV": -0.5}}, "states_at_the_fermi_level_per_eV_per_atom": 1.02, "mean_states_per_eV_per_atom_in_ranges_from_the_fermi_level": {"−1.5 to 0 eV": 1.32, "−0.3 to 0 eV": 1.08, "0 to 0.3 eV": 1.02, "0 to 1.5 eV": 1.4}, "shares_at_the_fermi_level_percent": {"Ti 3d": 76, "Ta 5d": 11, "the rest": 14}, "states_at_the_fermi_level_per_eV_per_atom_of_its_element": {"Ti 3d": 0.92, "Ta 5d": 0.65}}, "ground_state": {"method": "r²SCAN", "program": "our DFT code", "energy_above_hull_meV_per_atom": 55, "magnetic_order": "antiferromagnetic"}, "notes_on_the_results": {"notes": ["Within 1.5 eV of the Fermi level the density of states, per eV and atom and averaged over about 0.1 eV, is highest (1.77) at +0.90 eV. Within 1.5 eV of the Fermi level it is lowest (1.00) at +0.10 eV.", "The remaining notes are on the crystal's structure and ground state.", "DFT often gives a metal weak moments that the real one lacks, so this one's may not be real."]}, "run_times": {"this_property": ["Our DFT code, r²SCAN single point with density of states (12 atoms, 260 k-points, 1,449-point k-mesh for the density of states, spin-polarised): 2.1 min on 16 vCPUs (AMD EPYC)."]}}